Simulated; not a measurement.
{"formula": "Mg(BF4)2", "space_group": "C2/m", "property": "refractive index and optical absorption", "method": {"name": "r²SCAN+rVV10 by independent particles, moved to HSE06's gap, without excitons, local fields, phonons or spin–orbit coupling", "program": "dft", "known_error": "In our tests on 54 crystals with direct gaps over 1.2 eV, it missed the refractive index measured below the gap by 3% on average, while Abbe numbers were about a quarter too high, and absorption near the edge was often only half the measured."}, "notes": ["Local fields would lower the index and the absorption most for light polarised perpendicular to its chains.", "The onsets rest on HSE06's gap, which is too narrow in such halides, and leave out excitons, which lower a real edge and so take back part of that error. In our tests on five, that gap lay from 1.5 eV under the measured edge of absorption to 0.3 above it.", "The remaining notes are on the crystal's structure and ground state.", "The gap of a halide in r²SCAN+rVV10 is typically 25 to 35% too narrow, by our tests."], "values": {"refractive_index_at_long_wavelengths": 1.34, "electronic_permittivity": 1.8, "refractive_index_at_589_nm": 1.35, "refractive_index_at_589_nm_by_polarisation": {"along b": 1.34, "at 36° from c": 1.34, "at 25° from a": 1.36}, "birefringence_at_long_wavelengths": 0.019, "birefringence_at_589_nm": 0.019, "abbe_number": 160, "onset_of_direct_absorption_at_1_per_μm_eV": 11.12, "onset_above_band_gap_eV": 0.34, "onset_of_direct_absorption_at_10_per_μm_eV": 11.88, "direct_absorption_at_589_nm_per_μm": 0, "efficiency_of_an_ideal_solar_cell_0.5_μm_thick_by_direct_absorption_percent": 0.0}, "structure": {"cell": {"a": 9.257, "b": 5.852, "c": 4.64, "beta": 100.54}, "sites": [["Mg", "2a", 0, 0, 0], ["B", "4i", 0.1965, 0, 0.6639], ["F", "4i", 0.1537, 0, 0.3534], ["F", "4i", 0.3435, 0, 0.7425], ["F", "8j", 0.1273, 0.1894, 0.7775]], "relaxed_in": "r²SCAN+rVV10", "starting_structure": "a calculated one from the Alexandria database"}, "ground_state": {"method": "r²SCAN+rVV10", "program": "dft", "energy_above_hull_meV_per_atom": 62, "magnetic_order": "none"}, "notes_on_the_results": {"notes": ["Every transition is moved up by 1.54 eV, which makes the least direct gap 10.78 eV, as in HSE06. That is also its band gap.", "The transition across r²SCAN+rVV10's least direct gap, at Γ, is forbidden or nearly so: its Kane energy 2|p|²/m is under 0.01 eV. The first transition at that point whose mean Kane energy is 1 eV or more lies 0.53 eV higher.", "Direct absorption that is under 1 per μm, but can still matter in a thick piece, begins at the least direct gap of 10.78 eV.", "Some polarisation reaches 1 per μm at 11.03 eV, and at 11.57 eV all of them do, a spread of 0.54 eV. The first polarisation lies along b and the last along a, 90° apart.", "Up to 18 eV, the mean ε₂, smoothed, has a peak of 1.4 at 17.0 eV.", "The remaining notes are on the crystal's structure and ground state.", "The crystal lies 62 meV per atom above another structure of this formula, one built by analogy with a form of BaB₂F₈, in space group P-3m1."]}, "run_times": {"this_property": ["HSE06 single point with band energies (11 atoms, 48 k-points, bands at 3 k-points): 12 s on 16 vCPUs (AMD EPYC).", "r²SCAN+rVV10 single point with independent-particle optics, 2 runs (11 atoms, 126 k-points): 11 s (1 k-point for the optics, 26 empty bands) and 2.6 min (37 empty bands) on 4 vCPUs (AMD EPYC).", "Together these used 15 vCPU-minutes."]}}